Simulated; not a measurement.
{"film": "amorphous Ga–Zn oxide (Ga:Zn = 5:1)", "defect": "one added H", "method": "Plane-wave PAW DFT in VASP 6.6.1, with the potentials In_d, Ga_d_GW, Zn, O and H, at 450 eV, in a periodic amorphous cell of about 72 metal atoms, made self-consistent at the one k-point (¼, ¼, ¼). Each run begins with a rough one in PBEsol, which in a charged cell gives a BRMIX warning, as it starts from neutral atoms. Every run is a single point at a structure that r²SCAN relaxed in our DFT code, in a cell that a learned potential had quenched. A defect's structure is a minimum from a search about one site. It needn't be the lowest there, nor its charge the stable one. The cell has one defect for about 100 O, and a uniform background cancels any charge. Its O are matched to the perfect film's by the least movement, which also names any vacant site, and a distance from the defect is from the nearest of that site and its H. r²SCAN and LAK are meta-GGAs, and HSE06 is a screened hybrid. A quadrupole coupling, as NMR sees it, is C_Q = eQV_zz/h, where V_zz is the largest principal value in size of the electric field gradient at the nucleus, with the atoms at rest and no spin. η is that tensor's asymmetry, from 0 to 1, and near 1 the sign of C_Q means little. Q is 2.85783 for ²H, −25.58 for ¹⁷O, 772 for ¹¹⁵In, 107 for ⁷¹Ga and 122 for ⁶⁷Zn, in mb (Pyykkö, Mol. Phys. 116, 1328, 2018), the last good to 8%. The cores are frozen, so their polarisation is left out. The atoms described are any H, any hydroxyl's O, the nearest metal to any H on metal and, where electrons are trapped, the nearby metal or pair of metals whose spheres gain most s electrons in r²SCAN. Beside an H, those must also match the metals that hold the electrons in our DFT code. If that leaves no O or no metal, the most changed one is added, which is that within 4 Å whose 1s level the defect moves most, up or down. In, Ga and Zn count as bonded to O within 2.65, 2.35 and 2.5 Å, and to H within 2.45, 2.2 and 2.25, and H to O within 1.3.", "film's_making": "The film is modelled by 8 cubic, periodic and stoichiometric cells of 174 atoms, with no surface and no hydrogen of their own. A learned potential cooled each from a melt, at 10 K/ps from 1,900 to 700 K, at no pressure. r²SCAN relaxed the cells to zero pressure, though a cube keeps a shear stress of about 1 GPa, and aged them: it put a vacancy (neutral, and +2) or a proton at each O, or a hydride beside each metal atom, relaxed, undid that and relaxed again, and kept any form that was over 0.04 eV lower with no O–O or metal–metal bond. A wider search can still find lower ones. A sputtered or ALD film isn't made so, and its structure may differ.", "known_errors": "Against PySCF's r²SCAN with all electrons in 11 small molecules, the gradients at In, Ga and Zn were on average 10 to 12% too small with the usual potentials, and 2 to 4% with semicore ones, which free the next s and p shells. With either they were about 4% too small at O, and 3% too large at H. In four cells of amorphous InGaZnO₄, semicore potentials raised In's by 10%, Ga's by 9% and Zn's by 4%. No value here is corrected for that. In five defects' cells with the usual potentials, a cutoff of 600 eV or four k-points moved an element's in r²SCAN by under 1% on average. No larger cell was tried, and no second code has repeated a film.", "lab_check": "Against seven measured couplings of Zn, Ga and O in crystalline oxides and hydroxides, r²SCAN's median miss was 20%, which misses our bar of 15%, LAK's 20% and HSE06's 18%. r²SCAN's were 20 to 26% too small at three Ga, 43% at the one Zn, and up to 17% too large at three O. With semicore potentials, which we tried afterwards, its median miss was 18%. We found none at In or H, or in a film.", "series": "Quadrupole couplings: added H atoms in amorphous Ga–Zn oxide (Ga:Zn = 5:1)", "cell": {"name": "cell 6, site 129", "atoms_with_no_defect": "Ga60 Zn12 O102", "side_Å": 12.78, "film's_density_g/cm³": 5.2}, "charge": "+1", "hydrogen_is": "a hydroxyl", "atoms_within_4_Å_of_the_defect_or_described_below,_by_their_numbers_in_this_cell,_xyz_in_Å": "H 174: 0.00 0.00 0.00; O 95: -0.67 -0.15 -0.72; O 157: 1.20 0.76 0.89; Ga 37: 0.16 0.76 -2.19; Ga 16: -2.43 0.19 0.03; O 140: -0.26 -1.15 2.29; Ga 28: 0.41 0.52 2.62; O 120: 0.41 2.48 -1.43; Ga 12: 2.82 -0.08 0.73; Ga 25: 0.64 -2.50 1.50; Ga 47: 1.65 2.59 -0.01; O 122: -0.11 -3.09 -0.09; O 86: -2.24 2.16 0.09; O 117: 2.32 -1.93 0.92; O 129: 1.83 0.18 -2.61; O 152: -2.77 -1.73 -0.14; O 105: -2.81 0.07 1.89; Ga 46: -1.57 -2.76 -1.31; O 162: 0.52 3.21 1.34; O 80: -1.23 0.42 -3.39; Ga 59: -0.99 3.48 0.33; O 83: -0.89 1.74 3.27; O 169: 3.35 1.87 -0.22; O 167: 0.20 -2.90 -2.63; Zn 66: -2.21 -1.57 2.87", "nuclei": [{"nucleus": "²H of atom 174", "is": "a hydroxyl's H", "neighbours_(and_how_many_O_each_metal_has)": "nearest O at 0.993 and 1.68 Å; its O has Ga at 1.92 Å (4 O), Ga at 1.95 Å (5 O)", "C_Q_MHz": {"r²SCAN": 0.209, "LAK": 0.207, "HSE06": 0.21}, "η": {"r²SCAN": 0.11, "LAK": 0.11, "HSE06": 0.11}}, {"nucleus": "¹⁷O of atom 95", "is": "a hydroxyl's O", "neighbours_(and_how_many_O_each_metal_has)": "Ga at 1.92 Å (4 O), Ga at 1.95 Å (5 O); H at 0.993 Å", "from_the_defect_Å": 0.99, "in_the_perfect_film": "Ga at 1.85 Å (4 O), Ga at 1.89 Å (5 O), Ga at 2.06 Å (6 O)", "moved_from_there_Å": 0.41, "in_the_perfect_film_in_r²SCAN": {"C_Q_MHz": 5.94, "η": 0.28}, "C_Q_MHz": {"r²SCAN": 5.92, "LAK": 5.83, "HSE06": 6.03}, "η": {"r²SCAN": 0.41, "LAK": 0.52, "HSE06": 0.4}}, {"nucleus": "⁷¹Ga of atom 59", "is": "the most changed metal within 4 Å", "neighbours": "O at 1.83, 1.84, 1.84 and 1.92 Å; nearest metal Ga at 2.81 Å", "from_the_defect_Å": 3.63, "in_the_perfect_film": "O at 1.81, 1.83, 1.90 and 1.92 Å; nearest metal Ga at 2.79 Å", "moved_from_there_Å": 0.08, "in_the_perfect_film_in_r²SCAN": {"C_Q_MHz": -20.8, "η": 0.68}, "C_Q_MHz": {"r²SCAN": 21.1, "LAK": 21.6, "HSE06": 21.9}, "η": {"r²SCAN": 0.11, "LAK": 0.1, "HSE06": 0.11}}], "other_atoms_within_4_Å": {"columns": "the atom (and its neighbours), its distance from the defect in Å, C_Q in MHz in the perfect film in r²SCAN, the same here in r²SCAN, LAK and HSE06, and η here in r²SCAN", "rows": ["O 157 (Ga3) 1.68 5.43 3.80 3.63 3.93 0.81", "Ga 37 (4 O) 2.32 -21.8 18.6 18.8 19.4 0.71", "Ga 16 (5 O) 2.44 12.1 9.1 9.3 9.5 0.36", "O 140 (Ga2Zn) 2.58 5.43 5.32 4.95 5.51 0.93", "Ga 28 (4 O) 2.70 -14.0 12.4 12.4 12.8 0.96", "O 120 (Ga3) 2.89 4.70 4.94 4.65 5.12 0.52", "Ga 12 (5 O, was 4 O) 2.92 14.8 22.0 22.1 -22.7 0.97", "Ga 25 (4 O) 2.99 -15.7 -11.3 -11.3 -11.9 0.58", "Ga 47 (5 O, was 4 O) 3.07 -28.4 -25.1 -25.3 -26.0 0.62", "O 122 (Ga3) 3.09 5.81 6.15 5.74 6.35 0.33", "O 86 (Ga3) 3.12 5.05 4.78 4.54 4.90 0.58", "O 117 (Ga3) 3.15 5.32 5.09 4.69 5.33 0.59", "O 129 (GaZn2) 3.19 5.41 5.00 4.59 5.18 0.74", "O 152 (Ga3) 3.27 4.44 5.77 5.48 5.93 0.55", "O 105 (Ga2Zn) 3.38 -4.71 -4.75 -4.53 -4.91 0.93", "Ga 46 (5 O, was 6 O) 3.43 13.5 17.2 17.4 17.8 0.45", "O 162 (Ga3) 3.52 4.66 4.68 4.48 4.80 0.72", "O 80 (Ga3) 3.63 6.69 6.66 6.31 6.81 0.44", "O 83 (Ga3) 3.81 6.51 6.58 6.22 6.76 0.20", "O 169 (Ga3Zn, was Ga2Zn) 3.84 5.72 3.80 3.62 3.91 0.29", "O 167 (Ga3) 3.92 4.95 4.57 4.20 4.79 0.53", "Zn 66 (5 O) 3.95 17.0 15.5 15.9 15.6 0.45"]}, "run_times": ["r²SCAN ground state, with core levels and field gradients, in VASP, 2 runs (174 to 175 atoms): 408 to 1,602 s each on 16 vCPUs (AMD EPYC).", "LAK ground state, with core levels and field gradients, in VASP (175 atoms): 1,058 s on 16 vCPUs (AMD EPYC).", "HSE06 ground state, with core levels and field gradients, in VASP (175 atoms): 2,500 s on 16 vCPUs (AMD EPYC)."]}